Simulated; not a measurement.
{"formula": "Zr6N5", "space_group": "C2/m", "property": "Bader charges", "method": {"name": "r²SCAN, with Bader's analysis of the density", "program": "our DFT code", "known_error": "In our tests on over 100 crystals, our DFT code's and VASP's mean charges of an element differed by 0.01 e in the median, and by about 0.3 e at most, in perchlorates, where our DFT code's match a calculation with all the electrons."}, "notes": ["Sites are numbered by element in the order of the structure's list, and are given only where an element's atoms differ by 0.05 e or more.", "A Bader charge is not an oxidation state: in a salt it's usually smaller, and in an alloy it also counts how the atoms share the space.", "Our own script averages the atoms' charges, and gives any maximum of the density on a bond between two like atoms of a non-metal or metalloid to those atoms.", "Electrons between the atoms, as in an electride, count as an atom's unless the density has a maximum there."], "values": {"mean_charges_e": {"Zr": 1.65, "N": -1.98}, "charges_of_unlike_sites_e": {"Zr1": 1.71, "Zr2": 1.62}, "mean_basin_volumes_Å3": {"Zr": 13.7, "N": 12.6}}, "structure": {"cell": {"a": 5.633, "b": 9.739, "c": 5.622, "beta": 109.63}, "sites": [["Zr", "4i", 0.2413, 0, 0.7581], ["Zr", "8j", 0.2449, 0.1727, 0.2466], ["N", "2a", 0, 0, 0], ["N", "4g", 0, 0.334, 0], ["N", "4h", 0, 0.1644, 0.5]], "relaxed_in": "r²SCAN", "starting_structure": "a calculated one, made by putting other elements into a structure from the Materials Project or the Crystallography Open Database and relaxing it with the learned potential PET-OMat"}, "ground_state": {"method": "r²SCAN", "program": "our DFT code", "energy_above_hull_meV_per_atom": 0, "magnetic_order": "none"}, "run_times": {"this_property": ["Our DFT code, r²SCAN single point with Bader charges (11 atoms, 600 k-points): 7 s on 16 vCPUs (AMD EPYC)."]}}